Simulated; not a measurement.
{"formula": "Au2InBi", "space_group": "R-3m", "property": "plasma frequency and Fermi velocity", "method": {"name": "r²SCAN", "program": "The DFT code and BoltzTraP2 26.3.1", "known_error": "In our tests on 28 metals, its plasma frequencies missed the measured ones by 13% in the median and were mostly too high, most of all in the magnets Fe and FeSn, at 1.7 and 2.6 times the measured."}, "notes": ["BoltzTraP2 interpolated the bands from 564 irreducible k-points. The sums over the Fermi surface are at 300 K, without spin–orbit coupling. The plasma frequency is Drude's, unscreened. All electrons are taken to have one mean free path λ, which isn't calculated. Correlations that make electrons heavier are left out."], "caution": "The crystal's structure or ground state is in some doubt; see the notes after the results.", "structure": {"cell": {"a": 4.203, "c": 18.818}, "sites": [["Au", "6c", 0, 0, 0.2566], ["In", "3a", 0, 0, 0], ["Bi", "3b", 0, 0, 0.5]], "relaxed_in": "r²SCAN", "starting_structure": "a calculated one from the Alexandria database"}, "values": {"plasma_frequency_eV": 8.49, "rms_fermi_velocity_1e5_m_per_s": 12.3, "resistivity_times_mean_free_path_1e-16_ohm_m2": 8.7, "lowest_plasma_frequency_eV": 8.19, "highest_plasma_frequency_eV": 9.05, "resistivity_times_mean_free_path_along_best_axis_1e-16_ohm_m2": 7.6, "resistivity_times_mean_free_path_along_worst_axis_1e-16_ohm_m2": 9.38}, "ground_state": {"method": "r²SCAN", "program": "dft", "energy_above_hull_meV_per_atom": 70, "magnetic_order": "none"}, "notes_on_the_results": {"notes": ["The plasma frequency is 8.19 eV in the ab plane and 9.05 along c, with a root mean square of 8.49. On their own k-mesh, these sums have 0.43 states per eV and atom at the Fermi level.", "The resistivity times λ is 9.38 × 10⁻¹⁶ Ω m² in the ab plane and 7.60 along c, with a harmonic mean of 8.70.", "The remaining notes are on the crystal's structure and ground state.", "The crystal lies 70 meV per atom above another structure of this formula, one built by analogy with a form of Au₂SnBi, in space group Pmmn."]}, "run_times": {"this_property": ["r²SCAN single point with band energies, 5 runs (4 atoms, 500 k-points): from 8 s (bands at 98 k-points) to 31 s (bands at 564 k-points) on 4 vCPUs (Intel Xeon), summing to 97 s.", "BoltzTraP2, band interpolation and Boltzmann transport, 3 runs (4 atoms, 4 bands): from 8 s (264 irreducible k-points) to 9 s (564 irreducible k-points) on 4 vCPUs (AMD EPYC), summing to 26 s.", "Together these used 8.2 vCPU-minutes."]}}